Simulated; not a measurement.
{"formula": "Li3MnCr2S6", "space_group": "C2/m", "property": "relaxed structure and formation energy", "method": {"name": "r²SCAN", "program": "dft", "known_error": "On compounds other than oxides and halides in our tests, it missed measured formation enthalpies by 0.06 eV per atom and volumes by 1.6% on average. Its competing phases and elements may have used any of our builds. Put on one zero, their energies agreed within 0.13 meV per atom in nine of ten, but about one magnetic run in fifty ended in another state."}, "notes": ["A learned potential took the relaxation's first steps, and DFT finished it. No distortion of lower symmetry was looked for, except any that an order of spins or orbitals brings, so the crystal may be unstable against one.", "The hull is built from a list of measured and predicted phases of these elements, in the same method. Most of those were relaxed by a learned potential and then loosely by DFT, which in a few left the potential's cell as it was.", "In our tests the cohesive energies of 22 transition metals missed by 0.4 eV per atom on average, and a compound carries its elements' errors in proportion.", "A label such as Li1 counts that element's sites, in the structure's order.", "Our list of phases has no other structure of this formula, so none was compared.", "r²SCAN can choose the wrong magnetic order, or give one to a crystal that really has none."], "caution": "Some of these results are doubtful; see the notes after them.", "values": {"formation_energy_eV_per_atom": -1.23, "energy_above_hull_meV_per_atom": 24, "cohesive_energy_eV_per_atom": 3.95, "band_gap_eV": 0.08, "gap_is_direct": false, "least_direct_gap_eV": 0.19, "density_g_per_cm3": 3.2, "volume_Å3_per_atom": 16.07, "magnetic_order": "ferromagnetic", "kind_of_order_is_decided_in_this_method": false, "net_moment_μB_per_formula_unit": 10.0, "dimensions_of_bonding": 3, "is_polar": false, "nearest_neighbours_Å": {"Mn–S": 2.4, "Cr–S": 2.41, "Li–S": 2.52}, "neighbours": {"Li1": "6 S (2 at 2.52 and 4 at 2.62 Å) [LiS₆ octahedron, angles 83 to 97°]", "Li2": "6 S (2 at 2.55 and 4 at 2.68 Å) [LiS₆ octahedron, angles 83 to 98°]", "Mn": "6 S (4 at 2.40 and 2 at 2.60 Å) [MnS₆ octahedron, angles 87 to 93°]", "Cr": "6 S (2 at 2.41, 2 at 2.42 and 2 at 2.44 Å) [CrS₆ octahedron, angles 86 to 94°]", "S1": "2 Cr at 2.41 Å, 3 Li (1 at 2.52 and 2 at 2.55 Å) and 1 Mn at 2.60 Å", "S2": "1 Mn at 2.40 Å, 2 Cr at 2.42 and 2.44 Å and 3 Li (1 at 2.62 and 2 at 2.68 Å)"}, "shortest_distances_of_other_pairs_Å": {"Li–Li": 3.34, "Cr–Cr": 3.47, "Mn–Cr": 3.5, "Li–Mn": 3.58, "Li–Cr": 3.61}, "lowest_mixture_of_other_formulas": [{"formula": "LiCrS2", "space_group": "P-3m1", "share_of_atoms": 0.667, "formation_energy_eV_per_atom": -1.299, "structure_is_from": "the Materials Project"}, {"formula": "LiMnS2", "space_group": "Pnnm", "share_of_atoms": 0.333, "formation_energy_eV_per_atom": -1.166, "structure_is_from": "our own calculations"}], "energy_above_that_mixture_meV_per_atom": 24}, "structure": {"cell": {"a": 6.161, "b": 10.478, "c": 6.338, "beta": 109.55}, "sites": [["Li", "2a", 0, 0, 0], ["Li", "4g", 0, 0.3406, 0], ["Mn", "2d", 0, 0.5, 0.5], ["Cr", "4h", 0, 0.1655, 0.5], ["S", "4i", 0.2285, 0, 0.7369], ["S", "8j", 0.2407, 0.3338, 0.7182]], "relaxed_in": "r²SCAN", "before_relaxation": {"source": "a calculated one from the Alexandria database", "space_group": "C2/m", "cell": {"a": 6.105, "b": 10.593, "c": 6.289, "beta": 109}, "sites": [["Li", "2a", 0, 0, 0], ["Li", "4g", 0, 0.3359, 0], ["Mn", "2d", 0, 0.5, 0.5], ["Cr", "4h", 0, 0.1668, 0.5], ["S", "4i", 0.2368, 0, 0.7237], ["S", "8j", 0.2445, 0.3307, 0.7249]]}}, "notes_on_the_results": {"notes": ["Through its 6 S, each Li shares edges with 6 Li, 2 Mn and 4 Cr, and corners with 2 Mn and 4 Cr. Through its 6 S, Mn shares edges with 6 Li and 6 Cr, and corners with 6 Li. Through its 6 S, Cr shares edges with 6 Li, 3 Mn and 3 Cr, and corners with 6 Li.", "The formation energy is relative to bcc Li, antiferromagnetic δ-Mn (lower in r²SCAN than its usual form), antiferromagnetic bcc Cr and orthorhombic S₈.", "The magnetic order is undecided, since the lowest states are too close to rank with confidence.", "The gap depends on the order: in r²SCAN and on the same k-points, another state, with opposed spins and no net moment, has a gap that is 0.31 eV wider.", "The band gap is indirect, from a point near k = (0.35, 1, −0.01) to a point near k = (0.25, 0.61, 0.26). Both edges of the gap belong to the majority spin. The least direct gap within one spin lies at a point near k = (0.32, 0.75, 0.21). Here k is in the reciprocal axes of the conventional cell.", "Calculated moments can open a gap as narrow as this crystal's in one that is really a metal, as r²SCAN's do in TaSe₂, though a real gap may also be wider."]}, "run_times": {"relaxation_and_ground_state": ["The learned potential PET-OMat, first guess at the structure, which DFT may not use (12 atoms): 9 s on 4 vCPUs (Intel Xeon).", "r²SCAN single point, 6 runs (12 atoms, spin-polarised): from 12 s (60 k-points) to 28 s (120 k-points, light settings) on 4 vCPUs (Intel Xeon), summing to 1.8 min.", "r²SCAN single point, 15 runs (spin-polarised): from 5 s (12 atoms, 128 k-points, light settings) to 37 s (24 atoms, 108 k-points) on 16 vCPUs, summing to 3.3 min.", "r²SCAN relaxation, 4 runs (spin-polarised): from 22 s (12 atoms, 100 k-points, 6 steps) to 49 s (24 atoms, 60 k-points, 8 steps) on 16 vCPUs (Intel Xeon), summing to 2.6 min.", "r²SCAN single point with band energies, 3 runs (12 atoms, 6×6×6 k-mesh, spin-polarised): from 12 s (bands at 30 k-points) to 16 s (bands at 194 k-points) on 16 vCPUs (Intel Xeon), summing to 43 s.", "Together these used 1.9 vCPU-hours."]}}